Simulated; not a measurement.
{"formula": "Li5Mn3Cr2O10", "space_group": "P-1", "property": "Bader charges", "method": {"name": "r²SCAN+U (U = 1.7 eV on Mn and 1 eV on Cr), with Bader's analysis of the density", "program": "our DFT code", "known_error": "In our tests on over 100 crystals, our DFT code's and VASP's mean charges of an element differed by 0.01 e in the median, and by about 0.3 e at most, in perchlorates, where our DFT code's match a calculation with all the electrons."}, "notes": ["Sites are numbered by element in the order of the structure's list, and are given only where an element's atoms differ by 0.05 e or more.", "A Bader charge is not an oxidation state: in a salt it's usually smaller, and in an alloy it also counts how the atoms share the space.", "Our own script averages the atoms' charges, and gives any maximum of the density on a bond between two like atoms of a non-metal or metalloid to those atoms.", "The remaining notes are on the crystal's structure and ground state.", "In our tests on oxides, the gap in r²SCAN with a U missed measured ones by 0.5 eV on average, and was about as often too wide as too narrow.", "r²SCAN+U can choose the wrong magnetic order, or give one to a crystal that really has none."], "values": {"mean_charges_e": {"Li": 0.9, "Mn": 1.78, "Cr": 1.82, "O": -1.35}, "charges_of_unlike_sites_e": {"O1": -1.31, "O2": -1.4, "O3": -1.32, "O4": -1.36, "O5": -1.35}, "mean_basin_volumes_Å3": {"Li": 2.9, "Mn": 7.7, "Cr": 7.6, "O": 12.6}}, "structure": {"cell": {"a": 5.127, "b": 5.135, "c": 7.636, "alpha": 104.16, "beta": 108.24, "gamma": 99.49}, "sites": [["Li", "1a", 0, 0, 0], ["Li", "2i", 0.2253, 0.1085, 0.7244], ["Li", "2i", 0.425, 0.7059, 0.9192], ["Mn", "1g", 0, 0.5, 0.5], ["Mn", "2i", 0.3926, 0.1938, 0.395], ["Cr", "2i", 0.1927, 0.601, 0.1926], ["O", "2i", 0.029, 0.2698, 0.2677], ["O", "2i", 0.1857, 0.3667, 0.9492], ["O", "2i", 0.2132, 0.8235, 0.4605], ["O", "2i", 0.3832, 0.9507, 0.1631], ["O", "2i", 0.4148, 0.4269, 0.645]], "relaxed_in": "r²SCAN+U (U = 1.7 eV on Mn and 1 eV on Cr)", "starting_structure": "a calculated one from the Alexandria database"}, "ground_state": {"method": "r²SCAN+U", "program": "our DFT code", "energy_above_hull_meV_per_atom": 42, "magnetic_order": "antiferromagnetic"}, "run_times": {"this_property": ["Our DFT code, r²SCAN+U single point with Bader charges (40 atoms, 120 k-points, spin-polarised): 3.1 min on 16 vCPUs (Intel Xeon)."]}}